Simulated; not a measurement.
{"material": "amorphous SiO₂/largely crystalline HfO₂ with an oxide layer of 75% Al and 25% Ac", "family": "dipole layers between amorphous silica and largely crystalline hafnia", "design": {"dopant": "Ac", "codopant": "Al", "share": 75}, "added_cations_1e14_per_cm2": {"Ac": 1.81, "Al": 5.44}, "method": "Learned potentials made this structure. NEP89 quenched the two films, and PET-MAD relaxed them, and then, with every mass set to 25 u, melted the middle of the stack at 5000 K, held it at 3200 K for 4.5 ps, cooled it to 1400 K in 9 ps and then to 100 K, and relaxed it. r²SCAN at 500 eV (PAW, Γ point, dipole correction) then relaxed it for up to 12 steps, towards 0.12 eV/Å. Atoms tagged 0 stayed where the potentials put them, and those tagged 2 moved as one body. The undoped stacks' and crystalline oxides' values were calculated beforehand in the DFT code, with the same PAW files. A threshold shift is the vacuum step of a blank, which is the same stack with a layer of HfO₂, less this stack's.", "check_against_measurements": "This method missed its check: for six elements, differences between mean shifts were 0.32 V off, where 0.25 was allowed and predicting no change gives 0.44. That supports a large change's direction, and not its size. The other quantities are unchecked. No measured shift was compared for Ac. Measured with Al alone, in other stacks: +40 mV for each 10¹⁴/cm² (Suarez-Segovia et al., IEEE Electron Device Letters), and +0.12 V for 0.56 nm of its oxide (Zheng et al., IEEE Transactions on Electron Devices, 2022).", "limits": "There is no silicon channel, gate metal or fixed charge, and the layer was put at the interface by hand. The potentials have no explicit long-range electrostatics. PET-MAD's energies favour large dipoles more than r²SCAN's do, so it probably exaggerates differences between layers. The slab's free faces can set its gap. The melt's height is fixed by an assumed volume for each oxide, which the added thickness mostly repeats.", "note": "This is one small glass. Its step scatters from glass to glass by 0.6 to 1.2 V, depending on the layer, so only the mean of many is a prediction. A state's shares are as the DFT code divides it among the atoms, and another division would give other shares.", "zero_of_the_shifts": "The blank only adds HfO₂ to HfO₂, which should shift nothing, yet its vacuum step lies 0.26 ± 0.05 V from that of the stack with no layer, for an unknown cause. So the zero of these shifts is unsure by about that much, and those from the blank were mostly more negative than the measured ones. This layer's mean shift is negative from the blank and positive from the stack with no layer, so the calculation doesn't show which way it moves a threshold.", "threshold_shift_of_all_cells_V": {"mean": -0.082, "standard_error": 0.082, "cells": 128, "mean_from_the_stack_with_no_layer": 0.183}, "r2SCAN": {"vacuum_step_hafnia_less_silica_eV": -1.593, "slab_gap_eV": 4.182, "highest_filled_state_shares": {"O": 0.95, "Si": 0.0, "Hf": 0.02, "Ac": 0.01, "Al": 0.02}, "lowest_empty_state_shares": {"O": 0.41, "Si": 0.0, "Hf": 0.59, "Ac": 0.0, "Al": 0.0}, "threshold_shift_V": 0.566, "largest_force_left_eV_per_angstrom": 0.089, "dopants": {"Ac": {"effective_coordination_number": 5.85, "oxygen_bond_angstrom": 2.555, "share_of_its_oxygens_on_Si": 0.36, "share_of_its_oxygens_on_Hf": 0.45}, "Al": {"effective_coordination_number": 3.97, "oxygen_bond_angstrom": 1.774, "share_of_its_oxygens_on_Si": 0.45, "share_of_its_oxygens_on_Hf": 0.55}}, "Si_O_Si_bridges": 42, "oxygens_on_one_Si": 12, "O_O_bonds": 0}, "structure_from_the_learned_potentials": {"cell_angstrom": [10.5, 10.5, 29.0], "elements": "O Si O Si O O O O O O Si O Si O O O O Si O Si O O O Si O O Si O O O O Si Si Si O O Si O Si O O O O O O O Si Si Si O Si O Si Si O Si O O O O Si O Si Si O O O O O O Si O O Hf O O O O O O O Hf O O Hf O O Hf Hf Hf Hf O O O O O Hf O O O O O Hf O Hf Hf Hf O Hf O Hf Hf O O O Hf O Hf Hf O O O O Hf O O O O O O Hf O O Hf O O Hf O O Hf Hf O O O O Ac Al O O O Ac O Al O O O Al Al O O O O Al Al", "tags": "10001100010110110101101110011001111100011100111000100111100001000000010011211212221112221112221121211221212112211211211221221222211222112112221111111111111111111111", "positions_angstrom": [[1.326, 3.141, 10.5], [8.499, 0.38, 6.59], [6.005, 5.307, 8.183], [9.253, 5.872, 7.125], [7.195, 2.505, 12.103], [7.016, 3.87, 10.03], [2.183, 1.842, 8.371], [8.112, 10.235, 8.034], [0.698, 2.908, 6.451], [6.235, 8.886, 9.375], [9.8, 2.844, 7.298], [10.049, 6.383, 10.991], [0.982, 1.864, 9.497], [5.594, 0.103, 7.564], [3.045, 4.929, 11.89], [6.328, 0.261, 12.676], [1.512, 9.627, 8.04], [6.298, 7.746, 10.529], [10.091, 1.973, 8.634], [9.135, 7.235, 9.951], [4.403, 4.28, 9.892], [7.318, 10.379, 5.578], [6.598, 0.885, 10.021], [4.512, 5.252, 11.187], [6.655, 8.446, 11.931], [7.854, 5.862, 6.293], [1.434, 7.113, 6.276], [9.19, 10.416, 11.935], [2.714, 8.369, 10.059], [1.994, 0.681, 6.011], [9.397, 4.352, 7.664], [10.382, 9.816, 11.06], [7.471, 2.822, 15.904], [1.758, 3.866, 11.888], [8.89, 7.891, 16.389], [4.966, 6.774, 10.731], [5.011, 2.874, 6.375], [5.503, 6.865, 6.075], [4.252, 7.87, 6.083], [7.608, 6.828, 10.331], [3.31, 10.105, 12.039], [0.775, 0.541, 10.406], [9.069, 6.907, 8.389], [4.816, 9.271, 5.367], [9.645, 8.772, 10.035], [3.121, 7.674, 12.843], [7.126, 4.039, 11.657], [2.5, 8.381, 8.431], [2.096, 2.129, 6.767], [8.59, 2.023, 6.568], [2.548, 8.706, 11.699], [5.71, 4.23, 5.794], [5.738, 3.947, 9.059], [9.75, 5.667, 12.435], [8.439, 4.74, 12.227], [6.166, 1.391, 11.535], [0.585, 4.699, 12.646], [1.685, 7.072, 7.896], [0.053, 6.23, 6.157], [9.991, 10.393, 6.284], [1.025, 9.971, 6.51], [5.738, 4.775, 12.155], [6.66, 10.376, 8.746], [6.28, 5.552, 6.582], [3.852, 8.416, 7.55], [5.303, 1.534, 5.493], [3.381, 3.003, 6.341], [5.571, 2.79, 7.92], [1.128, 8.597, 5.681], [2.171, 2.616, 12.912], [5.718, 0.02, 5.941], [2.946, 6.941, 5.59], [2.457, 3.002, 18.644], [8.099, 8.965, 17.775], [6.383, 9.213, 21.813], [9.791, 5.302, 18.034], [10.127, 2.651, 17.986], [6.38, 3.966, 21.814], [6.711, 6.784, 14.87], [8.133, 3.64, 23.625], [8.132, 8.891, 23.626], [4.63, 5.08, 22.108], [0.998, 1.2, 15.858], [1.129, 0.506, 19.902], [9.74, 1.158, 19.517], [9.881, 9.214, 21.81], [1.139, 1.198, 23.573], [8.131, 10.329, 22.1], [1.064, 4.25, 17.982], [2.781, 6.729, 19.546], [8.16, 4.002, 18.387], [9.884, 1.239, 21.619], [4.633, 1.198, 23.572], [2.879, 3.967, 21.815], [6.274, 4.942, 18.174], [6.413, 10.074, 18.13], [4.633, 10.328, 22.101], [4.72, 0.129, 20.062], [1.13, 3.638, 23.633], [4.657, 1.951, 11.518], [4.439, 7.826, 19.173], [6.382, 6.49, 21.623], [2.881, 7.744, 23.204], [8.057, 5.327, 19.976], [2.881, 2.491, 23.2], [4.296, 4.047, 17.931], [9.882, 2.493, 23.201], [2.716, 5.56, 17.857], [3.064, 1.165, 19.412], [1.127, 8.891, 23.627], [1.132, 5.078, 22.107], [9.934, 6.651, 19.565], [4.894, 2.461, 19.063], [2.884, 1.244, 21.612], [8.188, 10.471, 19.991], [4.625, 9.163, 17.484], [4.627, 3.638, 23.628], [6.221, 6.579, 19.417], [2.25, 2.409, 15.154], [9.885, 3.963, 21.814], [8.125, 1.201, 23.57], [1.1, 5.201, 19.94], [1.138, 6.45, 23.576], [1.13, 10.33, 22.099], [8.26, 7.782, 19.356], [2.886, 6.494, 21.62], [2.88, 9.218, 21.818], [9.881, 6.49, 21.623], [8.134, 6.45, 23.578], [1.065, 7.731, 19.29], [6.449, 1.186, 19.414], [6.38, 1.24, 21.614], [4.633, 8.887, 23.626], [6.383, 7.742, 23.205], [6.256, 2.456, 14.961], [8.151, 2.533, 19.764], [9.882, 7.746, 23.202], [4.51, 5.332, 19.895], [3.81, 8.001, 16.018], [6.38, 2.492, 23.198], [8.134, 5.08, 22.105], [4.632, 6.447, 23.582], [7.872, 9.068, 14.168], [3.205, 10.419, 17.904], [7.147, 2.343, 17.482], [5.259, 8.759, 13.982], [9.949, 1.404, 16.581], [9.415, 0.123, 17.683], [5.281, 10.28, 15.856], [8.862, 2.141, 15.483], [2.865, 6.195, 15.024], [3.869, 2.545, 16.402], [4.97, 1.443, 15.467], [4.729, 5.153, 16.15], [7.683, 4.444, 16.209], [3.716, 1.217, 14.236], [3.431, 1.267, 12.506], [7.772, 9.732, 12.603], [0.951, 8.949, 11.929], [1.562, 4.158, 15.931], [9.547, 6.621, 13.712], [6.402, 7.412, 17.505], [6.383, 5.842, 16.322], [8.367, 7.496, 14.748]]}, "structure_after_r2SCAN": {"cell_angstrom": [10.5, 10.5, 29.0], "elements": "O Si O Si O O O O O O Si O Si O O O O Si O Si O O O Si O O Si O O O O Si Si Si O O Si O Si O O O O O O O Si Si Si O Si O Si Si O Si O O O O Si O Si Si O O O O O O Si O O Hf O O O O O O O Hf O O Hf O O Hf Hf Hf Hf O O O O O Hf O O O O O Hf O Hf Hf Hf O Hf O Hf Hf O O O Hf O Hf Hf O O O O Hf O O O O O O Hf O O Hf O O Hf O O Hf Hf O O O O Ac Al O O O Ac O Al O O O Al Al O O O O Al Al", "tags": "10001100010110110101101110011001111100011100111000100111100001000000010011211212221112221112221121211221212112211211211221221222211222112112221111111111111111111111", "positions_angstrom": [[1.302, 3.244, 10.382], [8.499, 0.38, 6.59], [6.005, 5.307, 8.183], [9.253, 5.872, 7.125], [7.212, 2.463, 12.086], [7.025, 3.838, 10.008], [2.183, 1.842, 8.371], [8.112, 10.235, 8.034], [0.698, 2.908, 6.451], [6.243, 8.888, 9.393], [9.8, 2.844, 7.298], [10.066, 6.406, 10.964], [0.975, 1.891, 9.482], [5.594, 0.103, 7.564], [3.076, 4.934, 11.883], [6.293, 0.212, 12.67], [1.512, 9.627, 8.04], [6.354, 7.76, 10.553], [10.091, 1.973, 8.634], [9.133, 7.259, 9.941], [4.413, 4.318, 9.888], [7.318, 10.379, 5.578], [6.612, 0.883, 10.011], [4.551, 5.266, 11.196], [6.797, 8.427, 11.946], [7.854, 5.862, 6.293], [1.434, 7.113, 6.276], [9.162, 10.425, 11.997], [2.663, 8.259, 10.027], [1.994, 0.681, 6.011], [9.397, 4.352, 7.664], [10.326, 9.866, 11.067], [7.086, 2.609, 15.513], [1.781, 3.894, 11.785], [8.801, 7.574, 16.396], [5.003, 6.812, 10.812], [5.011, 2.874, 6.375], [5.503, 6.865, 6.075], [4.252, 7.87, 6.083], [7.618, 6.798, 10.307], [3.35, 10.025, 11.794], [0.741, 0.602, 10.437], [9.069, 6.907, 8.389], [4.816, 9.271, 5.367], [9.604, 8.81, 10.036], [2.969, 7.619, 12.748], [7.152, 3.991, 11.63], [2.5, 8.381, 8.431], [2.096, 2.129, 6.767], [8.59, 2.023, 6.568], [2.479, 8.674, 11.613], [5.71, 4.23, 5.794], [5.738, 3.947, 9.059], [9.758, 5.649, 12.378], [8.489, 4.682, 12.16], [6.169, 1.348, 11.535], [0.635, 4.733, 12.59], [1.685, 7.072, 7.896], [0.053, 6.23, 6.157], [9.991, 10.393, 6.284], [1.025, 9.971, 6.51], [5.781, 4.748, 12.131], [6.66, 10.376, 8.746], [6.28, 5.552, 6.582], [3.852, 8.416, 7.55], [5.303, 1.534, 5.493], [3.381, 3.003, 6.341], [5.571, 2.79, 7.92], [1.128, 8.597, 5.681], [2.137, 2.568, 12.704], [5.718, 0.02, 5.941], [2.946, 6.941, 5.59], [2.079, 2.832, 18.296], [7.768, 8.788, 17.541], [6.013, 9.005, 21.38], [9.432, 5.067, 17.626], [9.766, 2.431, 17.55], [6.011, 3.758, 21.382], [6.657, 6.638, 14.63], [7.764, 3.432, 23.192], [7.763, 8.683, 23.193], [4.261, 4.872, 21.675], [0.622, 0.987, 15.415], [0.766, 0.294, 19.497], [9.396, 0.956, 19.077], [9.512, 9.006, 21.377], [0.77, 0.99, 23.14], [7.762, 10.121, 21.667], [0.699, 4.032, 17.57], [2.404, 6.532, 19.13], [7.817, 3.784, 17.983], [9.515, 1.031, 21.186], [4.264, 0.99, 23.139], [2.509, 3.759, 21.382], [5.948, 4.75, 17.789], [6.069, 9.864, 17.832], [4.263, 10.12, 21.668], [4.33, -0.089, 19.614], [0.76, 3.43, 23.2], [4.666, 1.926, 11.476], [4.084, 7.613, 18.813], [6.012, 6.282, 21.19], [2.512, 7.536, 22.772], [7.717, 5.105, 19.56], [2.511, 2.283, 22.767], [3.954, 3.906, 17.553], [9.512, 2.285, 22.768], [2.33, 5.389, 17.435], [2.688, 1.002, 19.002], [0.758, 8.683, 23.194], [0.762, 4.87, 21.674], [9.558, 6.458, 19.107], [4.528, 2.284, 18.701], [2.514, 1.036, 21.18], [7.862, 10.247, 19.552], [4.248, 9.046, 17.216], [4.258, 3.43, 23.196], [5.883, 6.39, 19.02], [1.942, 2.19, 14.847], [9.515, 3.755, 21.381], [7.755, 0.993, 23.137], [0.727, 5.021, 19.527], [0.768, 6.242, 23.144], [0.761, 10.122, 21.667], [7.862, 7.592, 19.123], [2.517, 6.286, 21.188], [2.51, 9.01, 21.385], [9.512, 6.282, 21.19], [7.764, 6.242, 23.145], [0.699, 7.535, 18.861], [6.079, 1.02, 19.0], [6.01, 1.032, 21.181], [4.263, 8.679, 23.193], [6.013, 7.534, 22.772], [5.828, 2.332, 14.599], [7.8, 2.319, 19.36], [9.512, 7.538, 22.769], [4.13, 5.118, 19.471], [3.576, 7.855, 15.767], [6.01, 2.284, 22.765], [7.764, 4.872, 21.672], [4.262, 6.239, 23.149], [7.871, 9.02, 14.289], [2.773, 10.287, 17.476], [6.736, 2.122, 17.089], [5.116, 8.59, 13.805], [9.576, 1.168, 16.133], [9.068, -0.076, 17.282], [5.03, 10.142, 15.636], [8.435, 1.872, 15.073], [2.376, 6.142, 14.798], [3.532, 2.369, 16.126], [4.642, 1.268, 15.233], [4.413, 5.016, 15.805], [7.36, 4.212, 15.841], [3.397, 0.935, 14.036], [3.376, 1.174, 12.314], [7.774, 9.741, 12.737], [0.913, 8.998, 11.898], [1.196, 3.917, 15.582], [9.557, 6.576, 13.676], [6.135, 7.232, 17.169], [6.092, 5.649, 15.969], [8.294, 7.364, 14.706]]}, "run_times": ["melt and quench of 2 cells with the learned potential PET-MAD, 64 runs (164 atoms): 2,962 to 7,570 s each on 4 vCPUs (AMD EPYC).", "r²SCAN relaxation, 128 runs (164 atoms): 256 to 1,338 s each on 16 vCPUs (AMD EPYC, Intel Xeon).", "HSE06 single point, 4 runs (164 atoms): 573 to 1,251 s each on 16 vCPUs (AMD EPYC, Intel Xeon)."]}